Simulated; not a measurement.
{"formula": "RbLa2AgS4", "space_group": "Cmcm", "property": "band gap", "method": {"name": "HSE06, without phonons or spin–orbit coupling, but for the values that name the coupling", "program": "dft", "known_error": "In our tests on 80 compounds of Cu or Ag, HSE06 missed the measured gap by 0.35 eV on average, and was usually too narrow."}, "notes": ["Coordinates of k are in the reciprocal axes of the conventional cell."], "structure": {"cell": {"a": 4.242, "b": 14.152, "c": 14.507}, "sites": [["Rb", "4c", 0, 0.1127, 0.25], ["Ag", "4c", 0, 0.8388, 0.25], ["La", "8f", 0, 0.3675, 0.0634], ["S", "4a", 0, 0, 0], ["S", "4c", 0, 0.4373, 0.25], ["S", "8f", 0, 0.2626, 0.6063]], "relaxed_in": "r²SCAN+rVV10", "starting_structure": "a calculated one from the Alexandria database"}, "values": {"band_gap_eV": 2.38, "gap_type": "indirect", "valence_top_at": "Γ", "conduction_bottom_at": "zone-boundary point k = (0, 1, 0)", "least_direct_gap_eV": 2.46, "least_direct_gap_at": "zone-boundary point k = (0, 1, 0)", "band_gap_with_spin_orbit_eV": 2.37}, "ground_state": {"method": "r²SCAN+rVV10", "program": "dft", "energy_above_hull_meV_per_atom": 3, "band_gap_eV": 1.82, "magnetic_order": "none"}, "notes_on_the_results": {"notes": ["The gap with spin–orbit coupling is HSE06's, less the 0.01 eV that the coupling takes from the gap in r²SCAN on this structure."]}, "run_times": {"this_property": ["HSE06 single point with band energies (16 atoms, 24 k-points, bands at 2 k-points): 26 s on 16 vCPUs (AMD EPYC).", "r²SCAN single point, 2 runs (16 atoms): 8 s (24 k-points) and 25 s (96 k-points) on 4 vCPUs (AMD EPYC).", "r²SCAN single point with band energies (16 atoms, 24 k-points, bands at 60 k-points): 14 s on 16 vCPUs (AMD EPYC).", "r²SCAN single point with band energies (16 atoms, 24 k-points, bands at 10 k-points): 21 s on 4 vCPUs (AMD EPYC).", "r²SCAN+SOC single point with band energies (16 atoms, 24 k-points, with a search for the band edges over many further k-points): 17 s on 16 vCPUs (AMD EPYC).", "Together these used 19 vCPU-minutes.", "Of these, the runs added for a study of the band edges with spin–orbit coupling (methods run: r²SCAN, r²SCAN+SOC) used 12 vCPU-minutes.", "A calculation may also rest on runs that weren't added for it."]}}